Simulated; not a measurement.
{"formula": "C10H10N6", "space_group": "P-1", "property": "band gap under pressure", "method": {"name": "r²SCAN+rVV10, from cells of slightly less and more volume with the shape and atoms relaxed, at 0 K", "program": "dft", "known_error": "In our tests of r²SCAN on nine mostly stiff crystals without moments, the gap's dE/d ln V was on average 1.0 eV from the measured one and its dE/dP 7 meV per GPa, though a soft crystal's error per GPa can be many times that."}, "notes": ["Its molecules, chains or layers are only weakly bound to one another, so the modulus, and any slope per GPa, is rough.", "The remaining notes are on the crystal's structure and ground state.", "In a crystal of molecules, the gap in r²SCAN+rVV10 was typically 35 to 45% narrower than by G₀W₀ in our tests."], "caution": "Some of these results are doubtful; see the notes after them.", "values": {"gap_slope_with_pressure_meV_per_GPa": -94.8, "gap_slope_with_log_volume_eV": 0.97, "least_direct_gap_slope_with_log_volume_eV": 1.02, "hydrostatic_bulk_modulus_GPa": 10.3}, "structure": {"cell": {"a": 7.573, "b": 7.685, "c": 9.377, "alpha": 97.59, "beta": 101.68, "gamma": 109.63}, "sites": [["C", "2i", 0.0631, 0.3313, 0.3126], ["C", "2i", 0.0877, 0.3016, 0.0451], ["C", "2i", 0.1763, 0.9304, 0.3426], ["C", "2i", 0.2128, 0.4148, 0.9775], ["C", "2i", 0.2372, 0.1978, 0.4979], ["C", "2i", 0.2713, 0.0325, 0.4899], ["C", "2i", 0.282, 0.8916, 0.8175], ["C", "2i", 0.3355, 0.5728, 0.0916], ["C", "2i", 0.4166, 0.7076, 0.721], ["C", "2i", 0.4599, 0.8805, 0.8183], ["H", "2i", -0.0283, 0.1653, 1.0012], ["H", "2i", 0.1202, 0.4534, 0.4057], ["H", "2i", 0.1714, 0.7941, 0.2907], ["H", "2i", 0.2131, 0.3878, 0.8618], ["H", "2i", 0.2402, 1.0002, 0.869], ["H", "2i", 0.2783, 0.3194, 0.587], ["H", "2i", 0.3569, 0.9933, 0.5769], ["H", "2i", 0.4538, 0.6953, 0.085], ["H", "2i", 0.399, 0.0149, 0.1234], ["H", "2i", 0.5153, 0.6454, 0.6896], ["N", "2i", 0.0908, 0.0253, 0.2631], ["N", "2i", 0.1295, 0.188, 0.3602], ["N", "2i", 0.1463, 0.7317, 0.7239], ["N", "2i", 0.1376, 0.3936, 0.1898], ["N", "2i", 0.226, 0.6164, 0.6639], ["N", "2i", 0.2911, 0.5599, 0.2209]], "relaxed_in": "r²SCAN+rVV10", "starting_structure": "a measured one from the Crystallography Open Database"}, "ground_state": {"method": "r²SCAN+rVV10", "program": "dft", "energy_above_hull_meV_per_atom": 292, "band_gap_eV": 4.61, "magnetic_order": "none"}, "notes_on_the_results": {"notes": ["With 2% less and more volume (steps of 0.02 in ln V), and the shape and atoms relaxed, the pressure changes by +0.23 and −0.18 GPa, which is a bulk modulus of 10.3 GPa. Each 1% of volume changes a by 0.26%, b by 0.41% and c by 0.06%, and the angles too.", "The r²SCAN+rVV10 gap changes by −19 meV when squeezed and by +20 meV when stretched, so dE/d ln V is 0.97 eV and dE/dP is −94.8 meV per GPa.", "The least direct gap changes by −20 meV when squeezed and by +21 meV when stretched, so its dE/d ln V is 1.02 eV and its dE/dP is −99.5 meV per GPa.", "A slope of under 1 eV in the volume is within the method's error, so even its sign is unsure.", "The remaining notes are on the crystal's structure and ground state.", "Its volume ends 7% smaller than in the measured structure from which it began. The calculation leaves out thermal and zero-point expansion."]}, "run_times": {"this_property": ["r²SCAN+rVV10 relaxation in a fixed cell, 11 runs (52 atoms, 100 k-points): from 31 s (1 step) to 3.2 min (10 steps) on 16 vCPUs, summing to 20 min.", "r²SCAN+rVV10 single point with band energies, 3 runs (52 atoms, 3×3×3 k-mesh, bands at 57 k-points): 14 to 19 s each on 16 vCPUs (Intel Xeon), summing to 51 s.", "Together these used 5.5 vCPU-hours."]}}